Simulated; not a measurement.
{"formula": "Rh2CuTe", "space_group": "I4/mmm", "property": "relaxed structure and formation energy", "method": {"name": "r²SCAN", "program": "our DFT code", "known_error": "On compounds other than oxides and halides in our tests, it missed measured formation enthalpies by 0.06 eV per atom and volumes by 1.6% on average. Its competing phases and elements may have used any of our builds. Put on one zero, their energies agreed within 0.13 meV per atom in nine of ten, but about one magnetic run in fifty ended in another state."}, "notes": ["A learned potential took the relaxation's first steps, and DFT finished it. No distortion of lower symmetry was looked for, except any that an order of spins or orbitals brings, so the crystal may be unstable against one.", "The values with spin–orbit coupling rest on a further run, with no atom moved. All the others leave it out. In our tests on six compounds, our DFT code and VASP differed by 0.01 eV per atom on average in the coupling's effect on the formation energy.", "The hull is built from a list of measured and predicted phases of these elements, in the same method. Most of those were relaxed by a learned potential and then loosely by DFT, which in a few left the potential's cell as it was.", "In our tests the cohesive energies of 22 transition metals missed by 0.4 eV per atom on average, and a compound carries its elements' errors in proportion.", "The states at the Fermi level are averaged over about 0.1 eV.", "The formation energy is relative to fcc Rh, fcc Cu and trigonal Te.", "Our list of phases has no other structure of this formula, so none was compared."], "structure": {"cell": {"a": 4.1, "c": 7.122}, "sites": [["Rh", "4d", 0, 0.5, 0.25], ["Cu", "2a", 0, 0, 0], ["Te", "2b", 0, 0, 0.5]], "relaxed_in": "r²SCAN", "before_relaxation": {"source": "a calculated one from the Alexandria database", "space_group": "I4/mmm", "cell": {"a": 4.16, "c": 7.14}, "sites": [["Rh", "4d", 0, 0.5, 0.25], ["Cu", "2a", 0, 0, 0], ["Te", "2b", 0, 0, 0.5]]}}, "values": {"formation_energy_eV_per_atom": -0.073, "energy_above_hull_meV_per_atom": 125, "cohesive_energy_eV_per_atom": 4.33, "band_gap_eV": 0.0, "states_at_fermi_level_per_eV_per_atom": 0.4, "unenhanced_sommerfeld_coefficient_mJ_per_K2_per_mol_of_atoms": 0.95, "density_g_per_cm3": 11.01, "volume_Å3_per_atom": 14.96, "magnetic_order": "none", "formation_energy_with_spin_orbit_eV_per_atom": -0.062, "band_gap_with_spin_orbit_eV": 0.0, "states_at_fermi_level_with_spin_orbit_per_eV_per_atom": 0.41, "dimensions_of_bonding": 3, "is_polar": false, "nearest_neighbours_Å": {"Rh–Cu": 2.72, "Rh–Te": 2.72}, "neighbours": {"Rh": "4 Cu at 2.72 Å, 4 Te at 2.72 Å and 4 Rh at 2.90 Å [RhTe₄ tetrahedron, angles 98 to 115°]", "Cu": "8 Rh at 2.72 Å and 4 Te at 2.90 Å [2 more Te at 3.56 Å]", "Te": "8 Rh at 2.72 Å and 4 Cu at 2.90 Å"}, "lowest_mixture_of_other_formulas": [{"formula": "RhTe", "space_group": "P2_1/c", "share_of_atoms": 0.5, "formation_energy_eV_per_atom": -0.397, "structure_is_by_analogy": true}, {"formula": "Cu", "share_of_atoms": 0.25}, {"formula": "Rh", "share_of_atoms": 0.25}], "energy_above_that_mixture_meV_per_atom": 125}, "notes_on_the_results": {"notes": ["Through its 4 Te, Rh shares edges with 6 Rh and 4 Cu, and corners with 16 Rh (Rh–Te–Rh 98 to 180°) and 8 Cu. Through its 4 Te, Cu shares edges with 8 Rh and 4 Cu, and corners with 16 Rh and 4 Cu (Cu–Te–Cu 180°).", "No lower state came from starting with parallel spins."]}, "run_times": {"relaxation_and_ground_state": ["The learned potential PET-MAD, first guess at the structure, which DFT may not use (4 atoms): 15 s on 4 vCPUs (Intel Xeon).", "Our DFT code, r²SCAN single point, 4 runs (4 atoms): from 9 s (600 k-points, light settings) to 14 s (600 k-points, spin-polarised, light settings) on 4 vCPUs (Intel Xeon), summing to 44 s.", "Our DFT code, r²SCAN relaxation (4 atoms, 9×9×9 k-mesh, 7 steps): 15 s on 4 vCPUs (Intel Xeon).", "Our DFT code, r²SCAN relaxation (4 atoms, 3,456 k-points, 6 steps): 16 s on 16 vCPUs (Intel Xeon).", "Our DFT code, r²SCAN single point with band energies (4 atoms, 800 k-points, bands at 301 k-points): 23 s on 4 vCPUs (Intel Xeon).", "Our DFT code, r²SCAN single point with density of states (4 atoms, 14×14×14 k-mesh): 28 s on 4 vCPUs (Intel Xeon).", "Our DFT code, r²SCAN+SOC single point with density of states (4 atoms, 14×14×14 k-mesh): 28 s on 16 vCPUs (Intel Xeon).", "Together these used 20 vCPU-minutes."]}}